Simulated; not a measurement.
{"formula": "C10H20CuN2O4", "space_group": "P1", "property": "band gap", "method": {"name": "HSE06, without phonons or spin–orbit coupling", "program": "dft", "known_error": "In our tests on nine magnetic oxides of copper, HSE06's gap was always wider than the measured one, by 1.4 eV on average."}, "notes": ["The least direct gap is taken within one spin.", "Excitations within a partly filled d shell can absorb light far below this gap.", "Coordinates of k are in the reciprocal axes of the conventional cell.", "The remaining notes are on the crystal's structure and ground state.", "r²SCAN binds monovalent Cu in oxides too weakly against divalent Cu and the metal, by about 0.1 eV for each Cu atom in our test against measurement. So it makes Cu₂O unstable against CuO and Cu, though the real one is stable.", "r²SCAN+rVV10 can choose the wrong magnetic order, or give one to a crystal that really has none."], "caution": "The crystal's structure or ground state is in some doubt; see the notes after the results.", "structure": {"cell": {"a": 4.801, "b": 5.146, "c": 11.941, "alpha": 80.03, "beta": 90.92, "gamma": 80.34}, "sites": [["N", "1a", -0.0048, 0.0004, -0.0007], ["N", "1a", 0.2357, 0.6142, 0.7972], ["H", "1a", 0.1073, 0.2383, 0.1771], ["H", "1a", 0.0728, 0.7657, 0.766], ["H", "1a", 0.1259, 0.8647, 0.5288], ["H", "1a", 0.1501, 0.8457, 0.0353], ["H", "1a", 0.2097, 0.8305, 0.3303], ["H", "1a", 0.2202, 0.0378, 0.6342], ["H", "1a", 0.2148, 0.4193, 0.6604], ["H", "1a", 0.273, 0.7435, 0.1957], ["H", "1a", 0.3753, 0.6989, 0.839], ["H", "1a", 0.4002, 0.0555, 0.5059], ["H", "1a", 0.4638, 0.486, 0.4749], ["H", "1a", 0.5886, 0.0776, 0.2996], ["H", "1a", 0.634, 0.4097, 0.25], ["H", "1a", 0.6936, 0.7373, 0.6641], ["H", "1a", 0.6368, 0.9708, 0.0994], ["H", "1a", 0.7365, 0.6772, 0.4622], ["H", "1a", 0.7902, 0.358, 0.5518], ["H", "1a", 0.862, 0.2069, 0.3606], ["H", "1a", 0.881, 0.9228, 0.9442], ["H", "1a", 0.9609, 0.6834, 0.2636], ["Cu", "1a", 0.1225, 0.3108, 0.9044], ["C", "1a", 0.1087, 0.8248, 0.2484], ["C", "1a", 0.3051, 0.9238, 0.5701], ["C", "1a", 0.3803, 0.4886, 0.7062], ["C", "1a", 0.5206, 0.6756, 0.6198], ["C", "1a", 0.5724, 0.2332, 0.7687], ["C", "1a", 0.6369, 0.5392, 0.5222], ["C", "1a", 0.6476, 0.3797, 0.0277], ["C", "1a", 0.747, 0.2073, 0.2809], ["C", "1a", 0.798, 0.0989, 0.0824], ["C", "1a", 0.9526, 0.1041, 0.1959], ["O", "1a", 0.4093, 0.4696, 0.0571], ["O", "1a", 0.4599, 0.1056, 0.8536], ["O", "1a", 0.7802, 0.5117, 0.951], ["O", "1a", 0.8144, 0.1571, 0.7397]], "relaxed_in": "r²SCAN+rVV10", "starting_structure": "a measured one from the Crystallography Open Database"}, "values": {"band_gap_eV": 4.09, "gap_type": "between opposite spins", "valence_top_at": "zone-boundary point k = (0.5, 0, 0)", "conduction_bottom_at": "zone-boundary point k = (0.5, 0.5, 0.5)", "least_direct_gap_eV": 4.78, "least_direct_gap_at": "zone-boundary point k = (0, 0.5, 0)", "sizes_of_the_largest_moments_within_atomic_spheres_μB": {"Cu": 0.72}}, "ground_state": {"method": "r²SCAN+rVV10", "program": "dft", "energy_above_hull_meV_per_atom": 96, "band_gap_eV": 1.78, "magnetic_order": "ferromagnetic", "kind_of_order_is_decided_in_this_method": false}, "notes_on_the_results": {"notes": ["The valence top is in the majority spin, and the conduction bottom in the other.", "The remaining notes are on the crystal's structure and ground state.", "Its volume ends 6% smaller than in the measured structure from which it began. The calculation leaves out thermal and zero-point expansion.", "The magnetic order is undecided, since the lowest states are too close to rank with confidence.", "The gap depends on the order: in r²SCAN+rVV10 and on the same k-points, another state, with opposed spins and no net moment, has a gap that is 0.11 eV wider."]}, "run_times": {"this_property": ["HSE06 single point with band energies (37 atoms, 32 k-points, bands at 4 k-points, spin-polarised): 47 s on 16 vCPUs (AMD EPYC)."]}}